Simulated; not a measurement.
{"material": "amorphous Si₈₇Zr₁₃ oxide", "family": "silicate glasses and oxynitrides", "design": {"base": "Si", "second": "Zr", "second_percent": 13, "third": null, "third_percent": 0, "fourth": null, "fourth_percent": 0, "nitrogen": 0}, "nominal_atomic_percent": {"O": 66.67, "Si": 29.0, "Zr": 4.33}, "method": "One cell of this glass, which learned potentials quenched from the melt and DFT then relaxed. One cell's values scatter about the glass's. Springs kept the hot anions from pairing. So fast a quench leaves more disorder than a real glass has, and the composition may really crystallise or unmix. VASP then calculated the cells in r²SCAN+rVV10 at one k-point, without spin. A cell counts as relaxed if no force is over 0.15 eV/Å. A learned potential proposes how the ions follow a strain or a field, and directions in which it slides are pinned. That can leave one cell's modulus a fifth too high. The moduli are Voigt's averages, an upper bound. Neighbours are counted within 1.32 times the cation's usual distance to its three nearest anions, and their means are over the cations. The mean bond length averages each kind of bond's median. The formation energy is from the elements' crystals and molecules, whose runs had their own cutoff and k-meshes, with no correction. The electrons' responses are plain r²SCAN's. The spectrum is of independent electrons on a finer mesh, with the empty bands raised by HSE06's shift. Tauc's line is fitted where α is 30,000 to 100,000 per cm, and no gap is given where it ends well below the cells' lowest transitions. The index is at 633 nm, from ε∞ in a finite field, with that spectrum's dispersion.", "check_against_measurements": {"summary": "Against measurements on dense films and bulk glasses of oxides and oxynitrides, this method's mean error, and its root-mean-square error in a change, were: density 1% low and 5% (45 cases); Young's modulus 18% low and 21% (29 cases); index 1% high and 3% (34 cases); dielectric constant κ 3% low and 37% (76 cases); Tauc gap 13% low and 23% (31 cases, and 1 with no value). Over amorphous materials of all sorts, they were 1% high and 2% for 50 bond lengths, and 1% high and 13% for 53 coordination numbers. No formation energy or thermal conductivity was compared.", "properties": {"density": {"bar": "met", "least_change_taken_as_resolved": "12%"}, "Young's modulus": {"bar": "missed, with an error in a change of 21% (23% among films), against a bar of 11% and 64% for predicting no change", "least_change_taken_as_resolved": "26%"}, "refractive index": {"bar": "missed, with an error in a change of 4.1% among films, against a bar of 3.5% and 19% for predicting no change", "least_change_taken_as_resolved": "7%"}, "dielectric constant κ": {"bar": "missed, with an error in a change of 37% (45% among films), against a bar of 15% and 90% for predicting no change", "least_change_taken_as_resolved": "57%"}, "Tauc gap": {"bar": "missed, with an error in a change of 23%, against a bar of 9% and 39% for predicting no change", "least_change_taken_as_resolved": "26%"}, "mean bond length": {"bar": "missed, with an error in a change of 2.7% among films, against a bar of 2% and 22% for predicting no change", "least_change_taken_as_resolved": "4%"}, "mean coordination number": {"bar": "missed, with an error in a change of 13% (15% among films), against a bar of 10% and 69% for predicting no change", "least_change_taken_as_resolved": "17%"}}}, "atoms_in_the_cell": {"O": 66, "Si": 29, "Zr": 4}, "density_g_per_cm3": 2.391, "youngs_modulus_gpa": 51.692, "mean_coordination": 4.0, "mean_bond_length_angstrom": 1.664, "formation_energy_ev_per_atom": -3.017, "static_dielectric_constant": 4.388, "refractive_index": 1.501, "tauc_gap_ev": 6.74, "bulk_modulus_gpa": 28.106, "shear_modulus_gpa": 21.656, "electronic_dielectric_constant": 2.223, "hse06_gap_between_levels_at_gamma_ev": 6.577, "failures": [], "structure_from_the_learned_potential": {"cubic_cell_side_angstrom": 11.624, "positions_angstrom": {"O": [[1.487, 0.943, 11.213], [0.854, 10.602, 5.558], [10.473, 11.028, 1.126], [4.245, 5.523, 1.049], [8.09, 2.115, 11.431], [11.081, 5.612, 7.876], [2.501, 9.543, 7.158], [3.301, 3.476, 4.388], [5.151, 10.039, 0.752], [3.53, 0.403, 1.25], [8.055, 5.083, 7.236], [0.875, 4.457, 4.48], [5.93, 6.788, 7.321], [4.904, 5.094, 5.666], [8.923, 7.564, 3.723], [0.02, 10.174, 10.604], [9.712, 9.922, 5.124], [10.313, 5.262, 3.434], [6.495, 5.564, 2.371], [11.205, 9.23, 3.47], [6.183, 2.464, 9.685], [10.265, 7.428, 10.25], [5.924, 3.443, 4.026], [10.502, 2.872, 0.01], [1.882, 3.574, 6.695], [10.02, 6.434, 5.724], [0.892, 3.629, 9.623], [8.657, 9.805, 2.623], [4.208, 3.868, 10.514], [5.994, 7.388, 0.513], [11.434, 5.836, 0.277], [10.956, 2.754, 3.175], [1.248, 7.86, 11.003], [2.227, 3.828, 0.708], [8.067, 10.468, 0.171], [6.337, 9.199, 10.259], [9.311, 3.317, 9.237], [6.288, 4.996, 9.104], [1.39, 10.442, 1.194], [6.054, 1.093, 1.175], [5.348, 0.561, 7.966], [10.07, 0.971, 9.901], [4.866, 0.34, 10.594], [3.479, 7.25, 6.35], [6.422, 4.653, 11.569], [7.98, 5.092, 4.323], [7.253, 11.624, 9.584], [11.024, 8.471, 0.91], [7.622, 3.182, 2.208], [3.12, 0.333, 6.431], [3.809, 5.272, 8.023], [8.81, 9.51, 9.437], [10.185, 8.104, 7.735], [10.266, 3.586, 5.641], [8.029, 7.046, 8.945], [4.807, 2.424, 6.217], [1.241, 1.258, 2.179], [11.03, 0.235, 3.855], [1.244, 1.882, 4.738], [1.001, 11.611, 7.982], [2.612, 5.77, 10.6], [0.827, 7.503, 6.543], [2.353, 7.515, 8.709], [3.364, 2.067, 8.437], [8.454, 0.724, 2.027], [3.895, 8.187, 10.808]], "Si": [[9.441, 2.328, 10.535], [2.589, 7.384, 10.28], [7.527, 1.829, 1.309], [3.339, 4.72, 0.007], [5.896, 0.871, 9.458], [4.944, 0.048, 0.567], [5.321, 8.708, 11.425], [4.743, 3.597, 5.098], [2.272, 7.958, 7.162], [9.259, 6.108, 4.315], [9.316, 8.021, 9.097], [1.934, 0.357, 1.04], [4.518, 6.11, 6.852], [10.985, 6.944, 6.941], [11.576, 9.968, 0.601], [4.133, 1.333, 7.219], [11.379, 7.352, 11.412], [8.906, 10.908, 1.48], [10.965, 4.0, 4.215], [11.21, 10.446, 4.604], [0.313, 1.495, 3.46], [7.622, 10.207, 10.264], [5.837, 3.946, 10.21], [7.088, 6.007, 8.144], [9.562, 9.039, 3.708], [1.864, 3.344, 5.106], [7.038, 4.304, 3.239], [1.863, 10.976, 6.779], [5.84, 5.826, 0.94]], "Zr": [[9.759, 4.204, 7.49], [0.423, 4.021, 11.47], [2.548, 3.833, 8.518], [0.273, 0.277, 9.788]]}}, "structure_relaxed_by_dft": {"cubic_cell_side_angstrom": 11.579, "positions_angstrom": {"O": [[1.406, 1.0, 11.272], [0.772, 10.569, 5.569], [10.451, 10.961, 1.101], [4.275, 5.521, 1.004], [7.99, 2.102, 11.374], [11.045, 5.532, 7.803], [2.437, 9.526, 7.163], [3.218, 3.525, 4.402], [5.148, 9.972, 0.713], [3.534, 0.385, 1.221], [8.081, 5.099, 7.195], [0.809, 4.527, 4.441], [5.951, 6.792, 7.304], [4.899, 5.098, 5.651], [8.783, 7.555, 3.746], [0.1, 10.116, 10.558], [9.572, 9.932, 5.112], [10.178, 5.264, 3.348], [6.515, 5.566, 2.345], [11.091, 9.198, 3.493], [6.196, 2.453, 9.541], [10.323, 7.357, 10.202], [5.825, 3.447, 3.957], [10.414, 2.78, 0.041], [1.808, 3.699, 6.711], [10.01, 6.422, 5.651], [0.863, 3.577, 9.661], [8.586, 9.764, 2.572], [4.238, 3.805, 10.477], [6.048, 7.353, 0.448], [11.418, 5.733, 0.315], [10.959, 2.786, 3.068], [1.319, 7.764, 11.059], [2.28, 3.769, 0.741], [8.023, 10.489, 0.134], [6.351, 9.177, 10.157], [9.255, 3.266, 9.2], [6.303, 4.989, 9.064], [1.404, 10.383, 1.23], [6.038, 1.062, 1.219], [5.268, 0.543, 7.906], [9.971, 0.898, 9.884], [4.904, 0.347, 10.542], [3.505, 7.271, 6.354], [6.451, 4.6, 11.514], [7.902, 5.06, 4.357], [7.261, 11.571, 9.439], [11.001, 8.404, 0.919], [7.601, 3.168, 2.223], [3.052, 0.353, 6.378], [3.827, 5.277, 8.017], [8.868, 9.469, 9.425], [10.191, 8.047, 7.694], [10.175, 3.567, 5.537], [8.05, 7.021, 8.948], [4.76, 2.429, 6.173], [1.323, 1.213, 2.302], [10.936, 0.272, 3.862], [1.141, 1.96, 4.815], [0.967, 0.043, 7.97], [2.646, 5.681, 10.507], [0.849, 7.437, 6.469], [2.268, 7.464, 8.68], [3.298, 2.104, 8.379], [8.47, 0.74, 2.016], [3.937, 8.109, 10.693]], "Si": [[9.358, 2.274, 10.497], [2.606, 7.31, 10.232], [7.497, 1.819, 1.324], [3.367, 4.663, 0.009], [5.896, 0.857, 9.364], [4.952, 0.031, 0.557], [5.349, 8.66, 11.323], [4.682, 3.614, 5.069], [2.254, 7.934, 7.135], [9.163, 6.095, 4.299], [9.355, 7.973, 9.078], [1.935, 0.349, 1.094], [4.536, 6.116, 6.844], [10.966, 6.879, 6.885], [11.564, 9.897, 0.6], [4.069, 1.348, 7.171], [11.386, 7.257, 11.409], [8.881, 10.874, 1.448], [10.875, 4.023, 4.125], [11.085, 10.43, 4.61], [0.302, 1.513, 3.492], [7.638, 10.182, 10.173], [5.861, 3.91, 10.144], [7.11, 6.006, 8.121], [9.44, 9.021, 3.712], [1.782, 3.431, 5.127], [6.992, 4.292, 3.232], [1.804, 10.956, 6.765], [5.876, 5.802, 0.902]], "Zr": [[9.725, 4.111, 7.434], [0.424, 3.886, 11.534], [2.515, 3.883, 8.537], [0.256, 0.303, 9.789]]}}, "run_times": ["melt and quench on the learned potential PET-MAD-S 1.6 (with VASP's single points, to correct its pressure), 6 runs (99 to 102 atoms): 4,664 to 5,002 s each on 4 vCPUs (AMD EPYC).", "r²SCAN+rVV10 relaxation in VASP, 6 runs (99 to 102 atoms): 173 to 845 s each on 16 vCPUs (AMD EPYC).", "r²SCAN response to a field in VASP, 4 runs (99 to 102 atoms): 1,147 to 3,288 s each on 16 vCPUs (AMD EPYC, Intel Xeon).", "r²SCAN response to a field in VASP (again, by damped steps, as the Born charges had missed their sum rule), 3 runs (99 to 102 atoms): 1,441 to 2,488 s each on 16 vCPUs (AMD EPYC).", "r²SCAN+rVV10 force constants in VASP, 4 runs (99 to 102 atoms): 431 to 773 s each on 16 vCPUs (AMD EPYC, Intel Xeon).", "r²SCAN+rVV10 elastic constants in VASP, 6 runs (99 to 102 atoms): 468 to 1,109 s each on 16 vCPUs (AMD EPYC, Intel Xeon).", "HSE06 levels in VASP, 4 runs (99 to 102 atoms): 103 to 187 s each on 16 vCPUs (AMD EPYC).", "r²SCAN optical spectrum in VASP, 4 runs (99 to 102 atoms): 391 to 796 s each on 16 vCPUs (AMD EPYC, Intel Xeon)."]}